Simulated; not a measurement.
{"series": "Knocking In, kicked with any ligands of its own, off bare amorphous InGaZnO₄, along the normal, after a modification (9 in the cell, or 7.7 per nm²)", "what_changes": "the modifier, and with it the site", "about": "These values are gathered from the members' own records, and the series may have further members that aren't given here. A pair of members is compared in the methods that have both. The methods disagree on it if two put it in opposite orders, each by more than any stated margin, and it's otherwise too close to tell if one is within that margin. Signs are counted likewise. A percentage is null where the mean size is within the margin. Agreement between methods doesn't show that they're right.", "quantities": [{"quantity": "the least kick that takes it off, in eV", "methods_and_checks": ["Molecular dynamics in r²SCAN in VASP, on few k-points, with each threshold found to within 3%. Where surfaces are compared, each has one site, chosen for its few bonds to the host, and beside a foreign atom if any is. It needn't be the easiest site. A group's atoms all get the same velocity, and the threshold for a recoil of just one of them could be quite different. A sample was searched again in other functionals. Three thresholds in r²SCAN were checked against electron-beam damage. A threshold's largest part is the energy to free an atom, which was checked by 24 elements' cohesive energies, without zero-point or spin–orbit terms. In r²SCAN those are a mean of 0.36 eV (6%) off, and the differences between elements 0.51 eV (25%), of which 94% have the right sign. The three thresholds meet the marks that were set beforehand, and those differences miss theirs, of 20%. Neither check has a surface of this sort, so it's unchecked."], "members": [{"member": "O replaced by 2 F: In from atom 68, with 6 bonds to F and O", "note": "InF₃ leaves. Its own record lists doubts.", "r²SCAN": 8.49}, {"member": "added HF: InF from atom 71, with 5 bonds to F and O", "note": "InF₂(OH) leaves. Its own record lists doubts.", "r²SCAN": 8.14}]}, {"quantity": "the frozen removal energy, in eV", "methods_and_checks": ["In VASP, on few k-points. The energy to take the kicked atoms far away with every atom frozen, theirs and the slab's, as single points on the r²SCAN structure. The slab and the free atoms are each neutral, and each the lowest that a few starting spins led to. The other methods start from r²SCAN's electronic states, and only rVV10 has long-range dispersion. Nothing relaxes, so it's more than a desorption energy. It can't be measured."], "members": [{"member": "O replaced by 2 F: In from atom 68, with 6 bonds to F and O", "note": "Its own record lists doubts.", "r²SCAN": 14.11, "r²SCAN+rVV10": 14.4, "PBEsol": 13.61, "RPBE": 11.73, "HSE06": 14.31}, {"member": "added HF: InF from atom 71, with 5 bonds to F and O", "note": "Its own record lists doubts.", "r²SCAN": 9.38, "r²SCAN+rVV10": 9.68, "PBEsol": 8.83, "RPBE": 7.12, "HSE06": 9.66}], "agreement": {"margin": 0.1, "all methods": {"on_each_member's_sign": {"agree": 2, "disagree": 0}, "on_each_pair's_order": {"agree": 1, "disagree": 0}}, "r²SCAN+rVV10 against r²SCAN": {"on_each_member's_sign": {"agree": 2, "disagree": 0}, "on_each_pair's_order": {"agree": 1, "disagree": 0}, "mean_difference": 0.295, "mean_absolute_difference_as_percent_of_the_mean_size": 2.5, "mean_absolute_difference_in_changes_between_members_as_percent_of_their_mean_size": 0.2}, "PBEsol against r²SCAN": {"on_each_member's_sign": {"agree": 2, "disagree": 0}, "on_each_pair's_order": {"agree": 1, "disagree": 0}, "mean_difference": -0.525, "mean_absolute_difference_as_percent_of_the_mean_size": 4.5, "mean_absolute_difference_in_changes_between_members_as_percent_of_their_mean_size": 1.1}, "RPBE against r²SCAN": {"on_each_member's_sign": {"agree": 2, "disagree": 0}, "on_each_pair's_order": {"agree": 1, "disagree": 0}, "mean_difference": -2.32, "mean_absolute_difference_as_percent_of_the_mean_size": 19.8, "mean_absolute_difference_in_changes_between_members_as_percent_of_their_mean_size": 2.5}, "HSE06 against r²SCAN": {"on_each_member's_sign": {"agree": 2, "disagree": 0}, "on_each_pair's_order": {"agree": 1, "disagree": 0}, "mean_difference": 0.24, "mean_absolute_difference_as_percent_of_the_mean_size": 2.0, "mean_absolute_difference_in_changes_between_members_as_percent_of_their_mean_size": 1.7}}}]}